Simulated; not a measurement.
{"formula": "NiNb2O6", "space_group": "C2/m", "property": "infrared spectrum", "method": {"name": "r²SCAN+U (U = 2.4 eV on Ni), from the harmonic vibrations at Γ and the Born charges, with those charges from Berry phases, and with the electronic permittivity in HSE06", "program": "dft", "known_error": "In our tests of r²SCAN on 200 measured infrared and Raman lines of 41 crystals, half of the frequencies were within 1.6% and nine in ten within 7%, soft ones worst, but no intensity was compared with a measurement; none of those tests was on a magnet."}, "notes": ["In our tests HSE06's electronic permittivity was 5% below the measured one in MnO, and 7 to 25% below PBEsol+U's in four oxides.", "By symmetry, the optical modes are 14Ag + 10Bg, seen in Raman spectra alone; and 10Au + 17Bu, seen in infrared spectra alone.", "Only a few kinds of bond are examined in naming a mode's motion, so it may also stretch others.", "The lines are at their harmonic, transverse frequencies, and a negative one is imaginary. Stability away from Γ wasn't calculated. Intensities are areas, averaged over directions and for a mole of the formula as it's written. A relative one has the largest as 100, and is null where symmetry forbids the line. Brackets give the direction of the field that is absorbed. Only the main shares of the kinetic energy are given.", "The remaining notes are on the crystal's structure and ground state.", "In our tests on oxides of divalent Mn or Ni, the gap in r²SCAN with a U was mostly too narrow, by up to 1.8 eV.", "r²SCAN+U can choose the wrong magnetic order, or give one to a crystal that really has none."], "caution": "Some of these results are doubtful; see the notes after them.", "structure": {"cell": {"a": 9.07, "b": 6.591, "c": 7.371, "beta": 112.35}, "sites": [["Ni", "4i", 0.3407, 0, 0.8377], ["Nb", "2a", 0, 0, 0], ["Nb", "2c", 0, 0, 0.5], ["Nb", "4i", 0.3457, 0, 0.3155], ["O", "4g", 0, 0.2908, 0], ["O", "4i", 0.1057, 0, 0.3011], ["O", "4i", 0.2332, 0, 0.0396], ["O", "4i", 0.4327, 0, 0.6236], ["O", "8j", 0.1571, 0.2003, 0.6593]], "relaxed_in": "r²SCAN+U (U = 2.4 eV on Ni)", "starting_structure": "a calculated one from the Materials Project"}, "values": {"infrared_active_lines": 27, "strongest_line_cm-1": null, "as_calculated_for_the_unstable_structure": {"strongest_line_cm-1": null, "its_intensity_km_per_mol": null, "total_intensity_km_per_mol": 15840, "highest_polar_longitudinal_frequency_cm-1": 844, "lines": [{"frequency_cm-1": -104, "symmetry": "Au (∥ b)", "relative_intensity": 100, "raman_active": false, "kinetic_energy": "Nb 68%, O 25%", "motion": "stretches Nb–O"}, {"frequency_cm-1": -98, "symmetry": "Bu (⊥ b)", "relative_intensity": 31, "raman_active": false, "kinetic_energy": "Nb 79%, O 17%"}, {"frequency_cm-1": 58, "symmetry": "Bu (⊥ b)", "relative_intensity": 43, "raman_active": false, "kinetic_energy": "Nb 65%, O 24%"}, {"frequency_cm-1": 130, "symmetry": "Ag", "relative_intensity": null, "raman_active": true, "kinetic_energy": "Nb 82%"}, {"frequency_cm-1": 132, "symmetry": "Bg", "relative_intensity": null, "raman_active": true, "kinetic_energy": "O 100%"}, {"frequency_cm-1": 135, "symmetry": "Bu (⊥ b)", "relative_intensity": 14, "raman_active": false, "kinetic_energy": "Nb 62%, O 30%"}, {"frequency_cm-1": 151, "symmetry": "Bg", "relative_intensity": null, "raman_active": true, "kinetic_energy": "Ni 61%, Nb 22%, O 17%"}, {"frequency_cm-1": 165, "symmetry": "Au (∥ b)", "relative_intensity": 12, "raman_active": false, "kinetic_energy": "O 65%, Nb 31%"}, {"frequency_cm-1": 183, "symmetry": "Ag", "relative_intensity": null, "raman_active": true, "kinetic_energy": "Ni 66%, O 23%"}, {"frequency_cm-1": 189, "symmetry": "Bu (⊥ b)", "relative_intensity": 11, "raman_active": false, "kinetic_energy": "O 49%, Ni 30%, Nb 21%"}, {"frequency_cm-1": 196, "symmetry": "Au (∥ b)", "relative_intensity": 61, "raman_active": false, "kinetic_energy": "O 60%, Ni 29%"}, {"frequency_cm-1": 208, "symmetry": "Bg", "relative_intensity": null, "raman_active": true, "kinetic_energy": "Nb 58%, O 29%"}, {"frequency_cm-1": 230, "symmetry": "Bu (⊥ b)", "relative_intensity": 17, "raman_active": false, "kinetic_energy": "Ni 45%, O 32%, Nb 23%"}, {"frequency_cm-1": 241, "symmetry": "Ag", "relative_intensity": null, "raman_active": true, "kinetic_energy": "O 70%, Ni 19%"}, {"frequency_cm-1": 242, "symmetry": "Bg", "relative_intensity": null, "raman_active": true, "kinetic_energy": "O 82%, Ni 17%"}, {"frequency_cm-1": 248, "symmetry": "Au (∥ b)", "relative_intensity": 3, "raman_active": false, "kinetic_energy": "O 77%, Ni 19%"}, {"frequency_cm-1": 254, "symmetry": "Ag", "relative_intensity": null, "raman_active": true, "kinetic_energy": "Ni 95%"}, {"frequency_cm-1": 257, "symmetry": "Bu (⊥ b)", "relative_intensity": 40, "raman_active": false, "kinetic_energy": "O 50%, Nb 47%"}, {"frequency_cm-1": 267, "symmetry": "Bu (⊥ b)", "relative_intensity": 24, "raman_active": false, "kinetic_energy": "O 42%, Ni 40%, Nb 18%"}, {"frequency_cm-1": 274, "symmetry": "Bu (⊥ b)", "relative_intensity": 53, "raman_active": false, "kinetic_energy": "O 46%, Nb 42%"}, {"frequency_cm-1": 294, "symmetry": "Au (∥ b)", "relative_intensity": 9, "raman_active": false, "kinetic_energy": "O 56%, Nb 27%, Ni 17%"}, {"frequency_cm-1": 297, "symmetry": "Bg", "relative_intensity": null, "raman_active": true, "kinetic_energy": "O 94%"}, {"frequency_cm-1": 304, "symmetry": "Ag", "relative_intensity": null, "raman_active": true, "kinetic_energy": "Nb 67%, O 23%"}, {"frequency_cm-1": 304, "symmetry": "Au (∥ b)", "relative_intensity": 6, "raman_active": false, "kinetic_energy": "O 79%, Nb 17%"}, {"frequency_cm-1": 319, "symmetry": "Bg", "relative_intensity": null, "raman_active": true, "kinetic_energy": "O 96%"}, {"frequency_cm-1": 333, "symmetry": "Bu (⊥ b)", "relative_intensity": 2, "raman_active": false, "kinetic_energy": "Nb 68%, O 29%"}, {"frequency_cm-1": 375, "symmetry": "Au (∥ b)", "relative_intensity": 1, "raman_active": false, "kinetic_energy": "O 52%, Nb 47%"}, {"frequency_cm-1": 383, "symmetry": "Bu (⊥ b)", "relative_intensity": 0, "raman_active": false, "kinetic_energy": "O 90%", "motion": "stretches Nb–O"}, {"frequency_cm-1": 389, "symmetry": "Bg", "relative_intensity": null, "raman_active": true, "kinetic_energy": "O 87%"}, {"frequency_cm-1": 395, "symmetry": "Bu (⊥ b)", "relative_intensity": 0, "raman_active": false, "kinetic_energy": "O 94%", "motion": "stretches Nb–O"}, {"frequency_cm-1": 412, "symmetry": "Bg", "relative_intensity": null, "raman_active": true, "kinetic_energy": "O 99%"}, {"frequency_cm-1": 422, "symmetry": "Ag", "relative_intensity": null, "raman_active": true, "kinetic_energy": "O 99%", "motion": "stretches Nb–O"}, {"frequency_cm-1": 423, "symmetry": "Au (∥ b)", "relative_intensity": 20, "raman_active": false, "kinetic_energy": "O 95%", "motion": "stretches Nb–O"}, {"frequency_cm-1": 429, "symmetry": "Bu (⊥ b)", "relative_intensity": 23, "raman_active": false, "kinetic_energy": "O 82%, Nb 15%", "motion": "stretches Nb–O"}, {"frequency_cm-1": 436, "symmetry": "Bg", "relative_intensity": null, "raman_active": true, "kinetic_energy": "O 95%"}, {"frequency_cm-1": 460, "symmetry": "Ag", "relative_intensity": null, "raman_active": true, "kinetic_energy": "O 99%", "motion": "stretches Nb–O"}, {"frequency_cm-1": 462, "symmetry": "Au (∥ b)", "relative_intensity": 3, "raman_active": false, "kinetic_energy": "O 76%, Nb 23%"}, {"frequency_cm-1": 476, "symmetry": "Ag", "relative_intensity": null, "raman_active": true, "kinetic_energy": "O 94%", "motion": "stretches Nb–O"}, {"frequency_cm-1": 483, "symmetry": "Bu (⊥ b)", "relative_intensity": 15, "raman_active": false, "kinetic_energy": "O 87%", "motion": "stretches Nb–O"}, {"frequency_cm-1": 508, "symmetry": "Ag", "relative_intensity": null, "raman_active": true, "kinetic_energy": "O 97%", "motion": "stretches Nb–O"}, {"frequency_cm-1": 524, "symmetry": "Bg", "relative_intensity": null, "raman_active": true, "kinetic_energy": "O 100%", "motion": "stretches Nb–O"}, {"frequency_cm-1": 526, "symmetry": "Bu (⊥ b)", "relative_intensity": 32, "raman_active": false, "kinetic_energy": "O 93%", "motion": "stretches Nb–O"}, {"frequency_cm-1": 540, "symmetry": "Au (∥ b)", "relative_intensity": 64, "raman_active": false, "kinetic_energy": "O 85%", "motion": "stretches Nb–O"}, {"frequency_cm-1": 603, "symmetry": "Bu (⊥ b)", "relative_intensity": 16, "raman_active": false, "kinetic_energy": "O 89%", "motion": "stretches Nb–O"}, {"frequency_cm-1": 613, "symmetry": "Ag", "relative_intensity": null, "raman_active": true, "kinetic_energy": "O 99%", "motion": "stretches Nb–O"}, {"frequency_cm-1": 653, "symmetry": "Bu (⊥ b)", "relative_intensity": 11, "raman_active": false, "kinetic_energy": "O 93%", "motion": "stretches Nb–O"}, {"frequency_cm-1": 671, "symmetry": "Ag", "relative_intensity": null, "raman_active": true, "kinetic_energy": "O 85%", "motion": "stretches Nb–O"}, {"frequency_cm-1": 701, "symmetry": "Ag", "relative_intensity": null, "raman_active": true, "kinetic_energy": "O 98%", "motion": "stretches Nb–O"}, {"frequency_cm-1": 785, "symmetry": "Ag", "relative_intensity": null, "raman_active": true, "kinetic_energy": "O 97%", "motion": "stretches Nb–O"}, {"frequency_cm-1": 786, "symmetry": "Bu (⊥ b)", "relative_intensity": 6, "raman_active": false, "kinetic_energy": "O 95%", "motion": "stretches Nb–O"}, {"frequency_cm-1": 841, "symmetry": "Ag", "relative_intensity": null, "raman_active": true, "kinetic_energy": "O 100%", "motion": "stretches Nb–O"}]}}, "ground_state": {"method": "r²SCAN+U", "program": "dft", "energy_above_hull_meV_per_atom": 65, "magnetic_order": "antiferromagnetic"}, "notes_on_the_results": {"notes": ["The mode at 104i cm⁻¹ would give the strongest line if its frequency were real. No line or strength counts as a value, since the structure is unstable.", "The Born charges, as means over directions and each element's atoms, are 2.42 for Ni, 7.34 for Nb and −2.85 for O. A line's dipole needn't follow from the mean Born charges, since their principal values run from 4.26 to 9.25 for Nb and from −5.99 to −1.14 for O.", "An imaginary frequency means that in r²SCAN+U the crystal would distort along that vibration. Moving the atoms along the vibration at 104i cm⁻¹ would lower the space group to C2.", "The remaining notes are on the crystal's structure and ground state.", "The crystal lies 65 meV per atom above another structure of this formula, a measured one (COD 2002316) in space group Pbcn."]}, "run_times": {"this_property": ["r²SCAN+U finite-difference Γ-point phonons with their ground state (18 atoms, 75 k-points, spin-polarised): 14 min on 16 vCPUs (Intel Xeon).", "r²SCAN+U single point with Berry-phase polarisation, 34 runs (18 atoms, 100 k-points, spin-polarised): 10 to 37 s each on 16 vCPUs, summing to 11 min.", "HSE06 single point (18 atoms, 30 k-points, spin-polarised): 28 s on 16 vCPUs (AMD EPYC).", "HSE06 DFPT permittivity and Born charges with their ground state (18 atoms, 30 k-points, further k-points of its own for the field's response, spin-polarised): 8.7 min on 32 vCPUs (Intel Xeon).", "Together these used 11 vCPU-hours."]}}